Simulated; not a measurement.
{"material": "amorphous SiO₂/largely crystalline HfO₂ with an oxide layer of Sc, at 3.6×10¹⁴ cations/cm²", "family": "thinner and thicker dipole layers between amorphous silica and largely crystalline hafnia", "design": {"dopant": "Sc", "codopant": null, "share": 50, "cations": 4}, "added_cations_1e14_per_cm2": {"Sc": 3.63}, "method": "Learned potentials made this structure. NEP89 quenched the two films, and PET-MAD relaxed them, and then, with every mass set to 25 u, melted the middle of the stack at 5000 K, held it at 3200 K for 4.5 ps, cooled it to 1400 K in 9 ps and then to 100 K, and relaxed it. r²SCAN at 500 eV (PAW, Γ point, dipole correction) then relaxed it for up to 12 steps, towards 0.12 eV/Å. Atoms tagged 0 stayed where the potentials put them, and those tagged 2 moved as one body. The undoped stacks' and crystalline oxides' values were calculated beforehand in the DFT code, with the same PAW files. A threshold shift is the vacuum step of a blank, which is the same stack with a layer of HfO₂, less this stack's. The blank's layer has as many cations as this one. What HSE06 adds to the blank is taken from a blank with eight. No cell was tested for whether bonds still join the silica to the hafnia.", "check_against_measurements": "At this dose the method failed its check. With La, Al and Y, mean shifts from the blank were 0.165 V off, where predicting no shift gives 0.166, though the three came out in the measured order. From the stack with no layer, which wasn't the check's zero, they were 0.05 V off. The measured values were interpolated or scaled from other doses, and the other elements and quantities are unchecked at this one. Measured with Sc alone, in other stacks: −0.05 V for a whole film of its oxide, with fixed charge taken out (Adachi et al., ECS Transactions 11(4), 157, 2007).", "limits": "There is no silicon channel, gate metal or fixed charge, and the layer was put at the interface by hand. The potentials have no explicit long-range electrostatics. PET-MAD's energies favour large dipoles more than r²SCAN's do, so it probably exaggerates differences between layers. The slab's free faces can set its gap. The melt's height is fixed by an assumed volume for each oxide, which the added thickness mostly repeats.", "note": "This is one small glass. Its step scatters from glass to glass by 0.6 to 1.2 V, depending on the layer, so only the mean of many is a prediction. A state's shares are as the DFT code divides it among the atoms, and another division would give other shares.", "zero_of_the_shifts": "The blank only adds HfO₂ to HfO₂, which should shift nothing, yet its vacuum step lies 0.21 ± 0.05 V from that of the stack with no layer, for an unknown cause. So the zero of these shifts is unsure by about that much, and those from the blank were mostly more negative than the measured ones. This layer's mean shift is negative from the blank and positive from the stack with no layer, so the calculation doesn't show which way it moves a threshold.", "threshold_shift_of_all_cells_V": {"mean": -0.007, "standard_error": 0.067, "cells": 128, "mean_from_the_stack_with_no_layer": 0.206}, "r2SCAN": {"vacuum_step_hafnia_less_silica_eV": 0.616, "slab_gap_eV": 3.445, "highest_filled_state_shares": {"O": 0.96, "Si": 0.0, "Hf": 0.04, "Sc": 0.0}, "lowest_empty_state_shares": {"O": 0.53, "Si": 0.13, "Hf": 0.22, "Sc": 0.12}, "threshold_shift_V": -3.091, "largest_force_left_eV_per_angstrom": 0.054, "dopants": {"Sc": {"effective_coordination_number": 4.76, "oxygen_bond_angstrom": 2.061, "share_of_its_oxygens_on_Si": 0.39, "share_of_its_oxygens_on_Hf": 0.67}}, "Si_O_Si_bridges": 42, "oxygens_on_one_Si": 12, "O_O_bonds": 0}, "structure_from_the_learned_potentials": {"cell_angstrom": [10.5, 10.5, 27.0], "elements": "O O O O O O Si Si Si O O O Si O Si Si Si Si O O O O O Si O O O Si O O Si O O O Si O O O Si O O Si O O O O O Si Si O Si O O O O O Si O O Si O Si O Si Si Si O O Si O O O O Hf Hf O Hf Hf O O Hf O O O Hf O O O O O O O Hf O Hf O O O O O Hf Hf O O O Hf Hf Hf O Hf O Hf O O O Hf O Hf O O O O O Hf O O O O O Hf O O Hf O Hf O O O Hf O O Hf Hf O O O Sc O O Sc O Sc Sc O", "tags": "1100110000001101000110000111010110110110110000010000101110000101010101111222211212222121212221212122212221121111211212122121111222121111111122121111111111", "positions_angstrom": [[2.192, 5.129, 12.857], [3.466, 5.522, 10.577], [2.245, 6.961, 5.796], [9.739, 0.756, 5.009], [0.739, 1.518, 10.94], [5.889, 10.113, 10.585], [4.377, 3.445, 6.577], [8.325, 4.834, 6.358], [2.793, 5.748, 6.724], [3.972, 4.904, 5.945], [1.731, 2.239, 8.648], [9.006, 8.667, 5.337], [7.012, 1.579, 13.447], [4.837, 9.493, 13.139], [6.05, 4.673, 8.586], [6.149, 9.537, 12.124], [5.438, 9.182, 6.414], [8.047, 7.608, 6.134], [8.058, 1.578, 6.78], [2.77, 3.027, 11.251], [3.557, 8.086, 10.11], [2.16, 9.079, 7.547], [0.265, 2.458, 6.586], [9.608, 6.411, 8.369], [4.755, 3.789, 8.138], [6.692, 3.796, 9.763], [10.189, 5.39, 12.291], [3.754, 9.382, 14.349], [3.973, 8.956, 5.738], [8.921, 3.491, 10.902], [6.451, 1.424, 6.658], [6.79, 2.625, 12.201], [2.734, 8.133, 14.221], [10.213, 9.863, 7.216], [9.954, 4.706, 10.827], [0.778, 4.163, 10.108], [1.187, 9.284, 5.139], [5.56, 6.133, 9.204], [3.31, 4.54, 11.842], [9.506, 5.06, 7.47], [9.429, 6.028, 9.962], [0.738, 4.651, 13.384], [5.422, 9.258, 8.057], [1.712, 4.614, 7.196], [3.032, 2.526, 6.464], [6.487, 8.022, 6.007], [5.645, 2.652, 5.946], [4.007, 6.616, 9.497], [9.346, 2.083, 5.92], [3.34, 6.514, 8.037], [2.411, 8.58, 6.011], [6.914, 4.845, 7.205], [7.189, 0.1, 12.795], [8.411, 7.38, 7.743], [1.13, 9.425, 9.675], [3.306, 4.444, 16.031], [1.491, 2.699, 10.172], [0.404, 7.352, 8.14], [8.251, 6.157, 5.421], [1.647, 2.975, 7.218], [6.047, 0.08, 5.854], [2.776, 9.545, 10.223], [5.942, 1.275, 8.191], [7.35, 3.786, 11.235], [10.173, 9.781, 5.596], [5.293, 0.005, 9.097], [8.738, 3.546, 5.436], [3.684, 0.15, 9.425], [0.667, 8.96, 8.16], [4.638, 4.412, 12.752], [2.373, 10.096, 11.682], [6.697, 8.006, 12.192], [8.192, 6.64, 13.984], [2.101, 4.575, 20.458], [9.098, 4.569, 20.464], [0.349, 0.434, 20.167], [0.354, 7.158, 21.56], [5.806, 0.857, 16.537], [5.544, 9.922, 18.247], [7.352, 5.684, 20.18], [8.848, 2.571, 16.135], [7.352, 0.435, 20.173], [5.604, 6.015, 21.991], [0.334, 3.155, 19.976], [3.85, 1.906, 21.559], [8.27, 4.492, 16.321], [2.099, 0.766, 21.976], [4.298, 9.571, 15.886], [5.598, 3.203, 21.944], [2.139, 9.492, 18.372], [2.109, 8.458, 21.923], [3.868, 8.408, 19.971], [0.345, 1.907, 21.558], [2.49, 7.29, 17.078], [3.859, 7.161, 21.559], [7.292, 5.27, 11.855], [9.105, 8.456, 21.936], [6.988, 9.802, 16.094], [2.105, 6.019, 21.982], [2.093, 3.205, 21.926], [5.604, 9.82, 20.455], [0.45, 8.534, 17.639], [9.101, 0.76, 21.984], [3.854, 0.435, 20.165], [5.609, 8.457, 21.934], [6.368, 5.46, 16.881], [3.906, 8.571, 17.768], [5.604, 4.57, 20.467], [2.615, 0.101, 14.259], [4.525, 3.543, 14.729], [2.186, 4.45, 18.331], [7.24, 8.711, 17.674], [5.596, 0.76, 21.982], [0.02, 6.408, 17.394], [0.469, 5.221, 14.903], [7.348, 1.907, 21.566], [0.994, 10.052, 16.196], [9.1, 9.82, 20.457], [5.7, 5.364, 14.992], [9.107, 6.013, 21.988], [3.858, 3.156, 19.978], [8.973, 8.915, 10.742], [3.856, 5.682, 20.174], [1.96, 1.298, 15.999], [5.492, 3.059, 16.432], [5.469, 4.634, 18.389], [0.562, 3.086, 13.184], [9.092, 3.204, 21.942], [7.346, 3.153, 19.981], [2.102, 9.824, 20.451], [10.235, 8.074, 15.582], [0.351, 5.681, 20.174], [0.919, 9.063, 14.298], [7.56, 1.591, 17.167], [1.743, 5.51, 16.775], [0.338, 2.364, 16.367], [9.157, 9.292, 18.187], [10.485, 8.258, 12.707], [1.78, 1.466, 12.806], [2.816, 2.463, 14.354], [0.348, 8.406, 19.974], [7.357, 7.16, 21.566], [9.261, 6.311, 15.645], [7.358, 8.405, 19.976], [5.664, 1.612, 14.401], [5.477, 7.298, 17.506], [3.93, 3.408, 17.89], [0.264, 0.295, 13.336], [3.556, 1.513, 17.126], [10.447, 9.899, 11.421], [8.274, 2.052, 14.33], [6.374, 6.22, 13.275], [8.819, 7.405, 11.93], [7.835, 6.925, 16.925]]}, "structure_after_r2SCAN": {"cell_angstrom": [10.5, 10.5, 27.0], "elements": "O O O O O O Si Si Si O O O Si O Si Si Si Si O O O O O Si O O O Si O O Si O O O Si O O O Si O O Si O O O O O Si Si O Si O O O O O Si O O Si O Si O Si Si Si O O Si O O O O Hf Hf O Hf Hf O O Hf O O O Hf O O O O O O O Hf O Hf O O O O O Hf Hf O O O Hf Hf Hf O Hf O Hf O O O Hf O Hf O O O O O Hf O O O O O Hf O O Hf O Hf O O O Hf O O Hf Hf O O O Sc O O Sc O Sc Sc O", "tags": "1100110000001101000110000111010110110110110000010000101110000101010101111222211212222121212221212122212221121111211212122121111222121111111122121111111111", "positions_angstrom": [[2.335, 5.174, 12.775], [3.5, 5.524, 10.493], [2.245, 6.961, 5.796], [9.739, 0.756, 5.009], [0.777, 1.571, 10.921], [5.98, 10.186, 10.521], [4.377, 3.445, 6.577], [8.325, 4.834, 6.358], [2.793, 5.748, 6.724], [3.972, 4.904, 5.945], [1.731, 2.239, 8.648], [9.006, 8.667, 5.337], [7.162, 1.62, 13.354], [4.991, 9.569, 13.019], [6.05, 4.673, 8.586], [6.304, 9.608, 12.033], [5.438, 9.182, 6.414], [8.047, 7.608, 6.134], [8.058, 1.578, 6.78], [2.842, 3.04, 11.176], [3.601, 8.108, 10.087], [2.16, 9.079, 7.547], [0.265, 2.458, 6.586], [9.608, 6.411, 8.369], [4.755, 3.789, 8.138], [6.744, 3.808, 9.725], [10.314, 5.458, 12.239], [3.918, 9.475, 14.233], [3.973, 8.956, 5.738], [9.003, 3.521, 10.848], [6.451, 1.424, 6.658], [6.879, 2.636, 12.106], [2.914, 8.216, 14.102], [10.213, 9.863, 7.216], [10.024, 4.742, 10.81], [0.845, 4.215, 10.069], [1.187, 9.284, 5.139], [5.589, 6.153, 9.165], [3.415, 4.542, 11.754], [9.506, 5.06, 7.47], [9.462, 6.054, 9.952], [0.882, 4.72, 13.31], [5.422, 9.258, 8.057], [1.712, 4.614, 7.196], [3.032, 2.526, 6.464], [6.487, 8.022, 6.007], [5.645, 2.652, 5.946], [4.043, 6.644, 9.47], [9.346, 2.083, 5.92], [3.34, 6.514, 8.037], [2.411, 8.58, 6.011], [6.914, 4.845, 7.205], [7.375, 0.147, 12.691], [8.411, 7.38, 7.743], [1.174, 9.449, 9.649], [3.502, 4.611, 15.84], [1.528, 2.741, 10.154], [0.404, 7.352, 8.14], [8.251, 6.157, 5.421], [1.647, 2.975, 7.218], [6.047, 0.08, 5.854], [2.807, 9.561, 10.202], [5.942, 1.275, 8.191], [7.432, 3.82, 11.186], [10.173, 9.781, 5.596], [5.309, 0.019, 9.08], [8.738, 3.546, 5.436], [3.708, 0.167, 9.4], [0.667, 8.96, 8.16], [4.764, 4.367, 12.587], [2.423, 10.137, 11.645], [6.853, 8.088, 12.039], [8.382, 6.774, 13.842], [2.355, 4.827, 20.251], [9.352, 4.82, 20.257], [0.603, 0.685, 19.96], [0.608, 7.41, 21.352], [6.037, 1.001, 16.397], [5.792, 10.096, 18.06], [7.606, 5.936, 19.972], [9.072, 2.687, 15.971], [7.606, 0.687, 19.966], [5.858, 6.266, 21.784], [0.588, 3.407, 19.768], [4.104, 2.157, 21.352], [8.476, 4.607, 16.127], [2.353, 1.017, 21.769], [4.478, 9.707, 15.744], [5.852, 3.455, 21.737], [2.388, 9.761, 18.145], [2.363, 8.71, 21.716], [4.122, 8.659, 19.764], [0.6, 2.158, 21.351], [2.678, 7.478, 16.972], [4.113, 7.412, 21.352], [7.407, 5.306, 11.783], [9.359, 8.707, 21.729], [7.193, 9.939, 15.901], [2.359, 6.27, 21.775], [2.347, 3.457, 21.718], [5.859, 10.072, 20.248], [0.698, 8.687, 17.489], [9.355, 1.012, 21.777], [4.108, 0.687, 19.958], [5.863, 8.708, 21.727], [6.567, 5.604, 16.671], [4.14, 8.733, 17.618], [5.858, 4.821, 20.26], [2.781, 0.188, 14.143], [4.69, 3.641, 14.587], [2.428, 4.646, 18.144], [7.485, 8.863, 17.494], [5.85, 1.012, 21.775], [0.227, 6.543, 17.23], [0.653, 5.314, 14.806], [7.602, 2.158, 21.359], [1.171, 10.132, 16.02], [9.354, 10.071, 20.25], [5.839, 5.497, 14.8], [9.361, 6.265, 21.781], [4.112, 3.408, 19.771], [9.09, 8.996, 10.595], [4.11, 5.934, 19.967], [2.193, 1.351, 15.95], [5.751, 3.261, 16.247], [5.688, 4.84, 18.191], [0.666, 3.165, 13.104], [9.346, 3.455, 21.735], [7.6, 3.405, 19.774], [2.357, 10.076, 20.244], [10.424, 8.176, 15.409], [0.605, 5.933, 19.966], [1.09, 9.15, 14.149], [7.796, 1.732, 17.009], [1.968, 5.693, 16.61], [0.557, 2.423, 16.221], [9.394, 9.461, 17.967], [10.618, 8.368, 12.554], [1.887, 1.548, 12.768], [2.962, 2.545, 14.273], [0.602, 8.658, 19.766], [7.611, 7.412, 21.359], [9.46, 6.428, 15.527], [7.612, 8.656, 19.769], [5.817, 1.653, 14.292], [5.689, 7.46, 17.283], [4.162, 3.6, 17.715], [0.374, 0.388, 13.282], [3.854, 1.688, 16.956], [10.49, 10.039, 11.358], [8.433, 2.136, 14.192], [6.572, 6.369, 13.183], [8.975, 7.498, 11.817], [8.049, 7.052, 16.783]]}, "run_times": ["melt and quench of 2 cells with the learned potential PET-MAD, 64 runs (154 atoms): 1,883 to 4,346 s each on 4 vCPUs (AMD EPYC, Intel Xeon).", "r²SCAN relaxation, 128 runs (154 atoms): 101 to 874 s each on 16 vCPUs (AMD EPYC, Intel Xeon).", "HSE06 single point, 4 runs (154 atoms): 328 to 434 s each on 16 vCPUs (AMD EPYC)."]}